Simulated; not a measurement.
{"material": "amorphous SiO₂/largely crystalline HfO₂ with an oxide layer of 50% La and 50% Pr", "family": "dipole layers between amorphous silica and largely crystalline hafnia", "design": {"dopant": "Pr", "codopant": "La", "share": 50}, "added_cations_1e14_per_cm2": {"La": 3.63, "Pr": 3.63}, "method": "Learned potentials made this structure. NEP89 quenched the two films, and PET-MAD relaxed them, and then, with every mass set to 25 u, melted the middle of the stack at 5000 K, held it at 3200 K for 4.5 ps, cooled it to 1400 K in 9 ps and then to 100 K, and relaxed it. r²SCAN in our DFT code at 500 eV (PAW, Γ point, dipole correction) then relaxed it for up to 12 steps, towards 0.12 eV/Å. Atoms tagged 0 stayed where the potentials put them, and those tagged 2 moved as one body. The undoped stacks' and crystalline oxides' values were calculated beforehand in our DFT code, with the same PAW files. A threshold shift is the vacuum step of a blank, which is the same stack with a layer of HfO₂, less this stack's. The learned potential is poor for open 4f shells, so it melted La in place of Pr, and only the DFT relaxation tells the two apart. There Pr is trivalent, with its 4f electrons held in the core, so their levels are left out of the gap.", "check_against_measurements": "This method missed its check: for six elements, differences between mean shifts were 0.32 V off, where 0.25 was allowed and predicting no change gives 0.44. That supports a large change's direction, and not its size. The other quantities are unchecked. No measured shift was compared for Pr.", "limits": "There is no silicon channel, gate metal or fixed charge, and the layer was put at the interface by hand. The potentials have no explicit long-range electrostatics. PET-MAD's energies favour large dipoles more than r²SCAN's do, so it probably exaggerates differences between layers. The slab's free faces can set its gap. The melt's height is fixed by an assumed volume for each oxide, which the added thickness mostly repeats.", "note": "This is one small glass. Its step scatters from glass to glass by 0.6 to 1.2 V, depending on the layer, so only the mean of many is a prediction. A state's shares are as our DFT code divides it among the atoms, and another division would give other shares.", "caution": "Some of these results are doubtful; see the notes after them.", "zero_of_the_shifts": "The blank only adds HfO₂ to HfO₂, which should shift nothing, yet its vacuum step lies 0.26 ± 0.05 V from that of the stack with no layer, for an unknown cause. So the zero of these shifts is unsure by about that much, and those from the blank were mostly more negative than the measured ones.", "threshold_shift_of_all_cells_V": {"mean": -0.665, "standard_error": 0.074, "cells": 126, "mean_from_the_stack_with_no_layer": -0.4}, "r2SCAN": {"vacuum_step_hafnia_less_silica_eV": -1.013, "slab_gap_eV": 4.219, "highest_filled_state_shares": {"Si": 0.0, "O": 0.94, "Hf": 0.04, "La": 0.01, "Pr": 0.0}, "lowest_empty_state_shares": {"Si": 0.0, "O": 0.5, "Hf": 0.42, "La": 0.05, "Pr": 0.03}, "threshold_shift_V": -0.36, "largest_force_left_eV_per_angstrom": 0.238, "dopants": {"La": {"effective_coordination_number": 5.55, "oxygen_bond_angstrom": 2.435, "share_of_its_oxygens_on_Si": 0.47, "share_of_its_oxygens_on_Hf": 0.68}, "Pr": {"effective_coordination_number": 5.0, "oxygen_bond_angstrom": 2.365, "share_of_its_oxygens_on_Si": 0.67, "share_of_its_oxygens_on_Hf": 0.39}}, "Si_O_Si_bridges": 39, "oxygens_on_one_Si": 18, "O_O_bonds": 0}, "structure_from_the_learned_potentials": {"cell_angstrom": [10.5, 10.5, 30.0], "elements": "Si Si Si O Si O Si O O O O Si Si Si Si O O Si O Si Si O O Si O Si O O Si O O Si O Si O Si Si O Si Si Si O O O O O O O O Si O O O O Si O O O O O O O O O O O O O O O O O O Hf Hf O O O O O O O O O Hf O O O O O O O O Hf O O O Hf O Hf O O Hf O Hf Hf Hf O O O Hf O O Hf Hf O O Hf O O Hf Hf O O O Hf Hf O O Hf Hf O Hf O O O O Hf Hf O O Hf O O O O La O Pr La O La O O La O O O Pr Pr O O Pr O", "tags": "10111100011101110101110110100110100001000111000001010100100100000101011121111211211122212221211122121122112222222211222211212111121121211212122111111111111111111111", "positions_angstrom": [[3.227, 5.318, 11.213], [4.583, 10.281, 6.412], [6.213, 8.173, 10.961], [4.603, 4.506, 10.933], [0.161, 7.091, 14.187], [8.542, 3.841, 10.294], [7.96, 3.932, 8.798], [3.571, 0.845, 5.654], [2.392, 4.998, 7.916], [3.04, 10.364, 12.816], [5.921, 6.924, 9.945], [8.228, 6.508, 12.111], [2.43, 1.911, 6.171], [6.39, 5.142, 15.694], [4.968, 2.965, 10.773], [4.181, 2.056, 11.871], [4.439, 0.126, 8.015], [2.85, 1.098, 11.772], [9.932, 1.533, 7.67], [7.838, 3.608, 11.721], [8.604, 9.919, 10.918], [4.846, 8.84, 11.413], [4.771, 2.489, 9.193], [9.492, 1.385, 15.703], [7.05, 7.594, 12.259], [3.667, 1.329, 8.817], [3.181, 6.429, 9.978], [2.744, 3.464, 5.743], [8.448, 7.494, 6.969], [9.495, 6.69, 13.089], [6.395, 6.228, 16.933], [3.612, 7.319, 6.699], [1.932, 4.428, 11.27], [7.721, 10.218, 6.231], [0.664, 5.128, 6.05], [2.115, 6.365, 8.748], [6.062, 6.389, 8.438], [6.473, 2.749, 11.355], [2.249, 4.91, 6.291], [8.604, 1.15, 8.524], [9.87, 1.815, 6.067], [2.992, 0.642, 10.156], [9.925, 8.906, 10.622], [8.822, 6.559, 10.576], [9.361, 3.34, 5.729], [0.924, 1.578, 5.602], [7.606, 2.42, 8.339], [9.434, 7.773, 8.247], [8.337, 8.736, 5.929], [9.838, 7.506, 9.766], [4.711, 6.505, 7.577], [5.838, 3.85, 16.609], [7.852, 10.403, 7.843], [8.264, 10.293, 12.42], [9.651, 4.77, 6.473], [9.295, 4.494, 8.045], [0.792, 6.779, 9.628], [6.132, 10.405, 5.885], [3.072, 6.178, 5.643], [7.522, 5.074, 12.295], [4.128, 8.732, 6.113], [7.008, 7.414, 7.663], [8.808, 6.131, 6.139], [6.715, 4.896, 8.427], [2.352, 7.602, 7.709], [1.137, 8.266, 13.615], [8.712, 0.802, 5.487], [1.414, 1.681, 12.049], [2.51, 1.845, 7.798], [8.926, 0.77, 10.046], [7.29, 9.188, 10.257], [10.388, 2.552, 15.001], [8.748, 1.665, 24.439], [3.486, 6.754, 20.388], [8.925, 10.389, 20.343], [9.876, 8.614, 20.965], [5.146, 1.584, 15.429], [8.718, 3.416, 22.485], [2.455, 1.612, 16.586], [3.342, 6.318, 12.5], [1.064, 8.651, 24.513], [4.361, 8.611, 20.732], [7.326, 3.873, 18.947], [7.466, 8.994, 20.07], [4.873, 5.154, 22.969], [8.752, 8.658, 24.449], [8.715, 10.405, 22.493], [10.122, 10.14, 18.752], [5.992, 3.407, 22.673], [3.502, 1.658, 24.451], [8.721, 6.916, 22.484], [9.164, 2.126, 17.143], [0.748, 6.91, 22.684], [3.481, 3.294, 20.324], [5.325, 5.453, 14.535], [2.141, 4.844, 20.302], [3.504, 8.649, 24.439], [7.462, 6.907, 24.066], [9.52, 7.119, 18.678], [10.128, 5.162, 22.97], [7.888, 4.833, 15.233], [4.236, 6.712, 18.496], [7.457, 3.411, 24.065], [3.469, 6.887, 22.491], [8.419, 7.214, 20.41], [4.035, 0.123, 20.202], [10.128, 8.657, 22.982], [3.463, 10.41, 22.494], [3.464, 3.398, 22.485], [3.502, 5.145, 24.445], [10.129, 1.659, 22.977], [1.062, 1.66, 24.508], [1.059, 5.16, 24.503], [7.46, 10.409, 24.073], [3.334, 5.673, 14.516], [3.246, 7.547, 15.465], [0.74, 3.409, 22.687], [2.213, 10.405, 24.083], [6.313, 8.655, 24.497], [0.742, 10.407, 22.699], [5.749, 5.004, 18.532], [2.557, 6.9, 17.275], [6.307, 5.158, 24.495], [10.031, 1.668, 20.843], [8.749, 5.166, 24.436], [0.513, 5.656, 19.386], [3.803, 2.96, 16.036], [0.97, 5.674, 17.448], [9.541, 5.287, 20.8], [2.212, 6.901, 24.076], [9.829, 8.734, 17.233], [2.547, 1.449, 19.859], [4.872, 1.659, 22.975], [7.798, 1.449, 19.656], [6.31, 1.664, 24.498], [4.882, 1.753, 20.896], [6.755, 6.486, 19.591], [4.88, 8.653, 22.973], [8.777, 3.219, 20.204], [5.988, 10.408, 22.689], [1.005, 5.679, 14.405], [2.212, 3.405, 24.074], [5.994, 6.904, 22.674], [4.708, 5.057, 20.717], [4.306, 3.438, 18.546], [8.622, 2.725, 12.766], [6.178, 8.395, 18.16], [3.303, 5.08, 16.462], [0.609, 3.509, 12.939], [6.755, 1.629, 17.45], [1.508, 8.693, 17.088], [6.722, 1.101, 13.419], [9.943, 7.452, 15.602], [10.406, 0.047, 15.976], [2.171, 9.874, 15.223], [7.989, 1.082, 15.21], [10.267, 3.737, 18.887], [1.859, 7.248, 19.402], [2.629, 8.439, 11.613], [9.757, 4.539, 16.329], [5.014, 10.48, 18.53], [7.949, 9.358, 17.158], [0.82, 1.526, 18.258], [2.993, 3.636, 14.324]]}, "structure_after_r2SCAN": {"cell_angstrom": [10.5, 10.5, 30.0], "elements": "Si Si Si O Si O Si O O O O Si Si Si Si O O Si O Si Si O O Si O Si O O Si O O Si O Si O Si Si O Si Si Si O O O O O O O O Si O O O O Si O O O O O O O O O O O O O O O O O O Hf Hf O O O O O O O O O Hf O O O O O O O O Hf O O O Hf O Hf O O Hf O Hf Hf Hf O O O Hf O O Hf Hf O O Hf O O Hf Hf O O O Hf Hf O O Hf Hf O Hf O O O O Hf Hf O O Hf O O O O La O Pr La O La O O La O O O Pr Pr O O Pr O", "tags": "10111100011101110101110110100110100001000111000001010100100100000101011121111211211122212221211122121122112222222211222211212111121121211212122111111111111111111111", "positions_angstrom": [[3.347, 5.386, 11.232], [4.583, 10.281, 6.412], [6.268, 8.205, 10.954], [4.664, 4.542, 10.822], [0.364, 6.974, 14.116], [8.503, 3.847, 10.31], [7.96, 3.932, 8.798], [3.571, 0.845, 5.654], [2.392, 4.998, 7.916], [2.907, 10.433, 12.712], [5.942, 6.957, 9.938], [8.287, 6.562, 12.147], [2.43, 1.911, 6.171], [7.339, 5.293, 15.788], [4.93, 2.973, 10.769], [4.015, 2.147, 11.793], [4.439, 0.126, 8.015], [2.723, 1.158, 11.66], [9.932, 1.533, 7.67], [7.754, 3.638, 11.72], [8.694, 9.921, 10.914], [4.926, 8.915, 11.413], [4.771, 2.489, 9.193], [10.145, 1.352, 15.57], [7.067, 7.603, 12.259], [3.667, 1.329, 8.817], [3.19, 6.489, 9.979], [2.744, 3.464, 5.743], [8.448, 7.494, 6.969], [9.561, 6.832, 13.085], [7.423, 6.268, 17.102], [3.612, 7.319, 6.699], [1.999, 4.595, 11.35], [7.721, 10.218, 6.231], [0.664, 5.128, 6.05], [2.115, 6.365, 8.748], [6.062, 6.389, 8.438], [6.414, 2.758, 11.409], [2.249, 4.91, 6.291], [8.604, 1.15, 8.524], [9.87, 1.815, 6.067], [2.962, 0.595, 10.1], [10.008, 8.917, 10.58], [8.859, 6.567, 10.597], [9.361, 3.34, 5.729], [0.924, 1.578, 5.602], [7.606, 2.42, 8.339], [9.434, 7.773, 8.247], [8.337, 8.736, 5.929], [9.859, 7.51, 9.76], [4.711, 6.505, 7.577], [6.6, 4.011, 16.564], [7.852, 10.403, 7.843], [8.43, 10.258, 12.431], [9.651, 4.77, 6.473], [9.295, 4.494, 8.045], [0.786, 6.742, 9.612], [6.132, 10.405, 5.885], [3.072, 6.178, 5.643], [7.591, 5.11, 12.328], [4.128, 8.732, 6.113], [7.008, 7.414, 7.663], [8.808, 6.131, 6.139], [6.715, 4.896, 8.427], [2.352, 7.602, 7.709], [1.446, 8.059, 13.527], [8.712, 0.802, 5.487], [1.309, 1.813, 11.809], [2.51, 1.845, 7.798], [8.954, 0.782, 10.04], [7.377, 9.187, 10.261], [10.931, 2.472, 14.696], [9.56, 1.65, 24.394], [4.252, 6.736, 20.318], [9.744, 10.359, 20.301], [10.706, 8.593, 20.926], [5.852, 1.532, 15.679], [9.529, 3.401, 22.44], [3.019, 1.9, 16.483], [3.708, 6.348, 12.504], [1.875, 8.636, 24.468], [5.135, 8.594, 20.656], [8.102, 3.834, 18.988], [8.264, 8.977, 20.134], [5.684, 5.139, 22.924], [9.563, 8.643, 24.404], [9.527, 10.39, 22.448], [10.916, 10.105, 18.705], [6.804, 3.392, 22.628], [4.314, 1.643, 24.406], [9.532, 6.901, 22.439], [9.992, 2.122, 17.021], [1.559, 6.895, 22.639], [4.255, 3.3, 20.265], [6.384, 5.988, 14.677], [2.924, 4.854, 20.252], [4.315, 8.634, 24.394], [8.273, 6.892, 24.02], [10.272, 7.113, 18.653], [10.94, 5.147, 22.926], [8.738, 4.813, 15.222], [4.998, 6.689, 18.412], [8.268, 3.396, 24.02], [4.28, 6.872, 22.446], [9.22, 7.194, 20.4], [4.756, 0.131, 20.192], [10.94, 8.642, 22.937], [4.274, 10.396, 22.45], [4.275, 3.383, 22.44], [4.313, 5.13, 24.4], [10.94, 1.644, 22.932], [1.873, 1.645, 24.463], [1.87, 5.144, 24.458], [8.271, 10.394, 24.028], [4.481, 5.794, 14.407], [3.924, 7.638, 15.344], [1.552, 3.394, 22.642], [3.024, 10.39, 24.038], [7.124, 8.64, 24.452], [1.553, 10.392, 22.654], [6.587, 5.014, 18.577], [3.29, 6.929, 17.171], [7.119, 5.143, 24.45], [10.852, 1.645, 20.803], [9.56, 5.151, 24.391], [1.29, 5.652, 19.299], [4.603, 3.075, 16.121], [1.723, 5.696, 17.367], [10.364, 5.268, 20.758], [3.023, 6.886, 24.031], [10.466, 8.702, 17.21], [3.305, 1.484, 19.808], [5.683, 1.644, 22.93], [8.63, 1.432, 19.639], [7.121, 1.649, 24.453], [5.645, 1.751, 20.846], [7.507, 6.487, 19.691], [5.691, 8.638, 22.928], [9.6, 3.201, 20.185], [6.799, 10.393, 22.644], [0.976, 5.451, 14.214], [3.024, 3.39, 24.029], [6.805, 6.888, 22.63], [5.494, 5.033, 20.658], [5.044, 3.483, 18.454], [8.585, 2.756, 12.735], [6.9, 8.405, 18.285], [3.988, 5.192, 16.293], [0.371, 3.623, 12.665], [7.54, 1.562, 17.481], [2.102, 8.631, 16.986], [7.055, 1.122, 13.617], [10.382, 7.456, 15.591], [11.022, -0.007, 15.856], [2.643, 9.756, 15.061], [8.604, 1.059, 15.209], [11.076, 3.7, 18.835], [2.635, 7.239, 19.322], [2.723, 8.416, 11.567], [10.665, 4.394, 16.211], [5.753, 10.501, 18.54], [8.624, 9.484, 17.284], [1.548, 1.519, 18.223], [4.503, 3.791, 14.255]]}, "notes_on_the_results": {"known_limit": "Where our DFT code holds a lanthanide's 4f shell in the core, it uses pslibrary's PAW files with an added f projector. That projector was set by agreement with VASP, so a repeat in VASP isn't wholly independent. "}, "run_times": ["melt and quench of 2 cells with the learned potential PET-MAD, 64 runs (164 atoms): 2,612 to 6,873 s each on 4 vCPUs (AMD EPYC, Intel Xeon).", "r²SCAN relaxation in our DFT code, 126 runs (164 atoms): 172 to 1,145 s each on 16 vCPUs (AMD EPYC, Intel Xeon).", "HSE06 single point in our DFT code, 4 runs (164 atoms): 485 to 807 s each on 16 vCPUs (AMD EPYC, Intel Xeon)."]}